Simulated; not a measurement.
{"formula": "Hf3Mn2Ga", "space_group": "P4/mmm", "property": "electric field gradients and quadrupole couplings", "method": {"name": "r²SCAN", "program": "dft", "known_error": "In our tests on 74 crystals, 83 quadrupole couplings of various elements lay typically 10% from the measured ones, and within 25% four times in five, though small ones can be far off."}, "notes": ["The gradients are for atoms at rest. Vzz is the tensor's principal value of largest size. A coupling is the size of eQVzz/h, for the isotope's tabulated quadrupole moment Q (Stone, IAEA, INDC(NDS)-0833, 2021). A site's number counts its element's sites in the structure's order.", "Spin–orbit coupling is left out, which can move the gradients at and beside Hf. In our tests it moved some heavy elements' by next to nothing, and Bi's in Bi₂Se₃ by over half."], "caution": "Some of these results are doubtful; see the notes after them.", "structure": {"cell": {"a": 3.22, "c": 9.54}, "sites": [["Hf", "1a", 0, 0, 0], ["Hf", "2g", 0, 0, 0.3174], ["Mn", "2h", 0.5, 0.5, 0.1711], ["Ga", "1d", 0.5, 0.5, 0.5]], "relaxed_in": "r²SCAN", "starting_structure": "a guess, made by putting other elements into a known structure and scaling its cell"}, "values": {"sites": {"Hf1": {"Vzz_1e21_V_per_m2": -5.56, "asymmetry": 0.0, "isotope": "177Hf", "quadrupole_coupling_size_MHz": 453, "highest_NQR_line_MHz": 97.0}, "Hf2": {"Vzz_1e21_V_per_m2": 7.19, "asymmetry": 0.0, "isotope": "177Hf", "quadrupole_coupling_size_MHz": 586, "highest_NQR_line_MHz": 125}, "Mn": {"Vzz_1e21_V_per_m2": 2.7, "asymmetry": 0.0, "isotope": "55Mn", "quadrupole_coupling_size_MHz": 21.5, "highest_NQR_line_MHz": 6.46}, "Ga": {"Vzz_1e21_V_per_m2": -2.35, "asymmetry": 0.0, "Vzz_axis": "along c (towards a neighbouring Mn)", "isotope": "69Ga", "quadrupole_coupling_size_MHz": 9.7, "highest_NQR_line_MHz": 4.85}}}, "ground_state": {"method": "r²SCAN", "program": "dft", "energy_above_hull_meV_per_atom": 142, "magnetic_order": "none"}, "notes_on_the_results": {"notes": ["By Löwdin's projections, Ga's p orbital along the axis of Vzz holds 0.92 electrons, and the two across it 0.81 each on average. These counts move charge from anions to cations, so they compare only between sites with like neighbours, and to about 0.03 electron. In our tests an imbalance of under 0.2 electron followed the gradient poorly.", "At Hf1, Hf2 and Mn, a coarser mesh of k-points may change the gradient by up to a quarter, or by 0.04 × 10²¹ V/m² where it is small."]}, "run_times": {"this_property": ["r²SCAN single point with electric field gradients (6 atoms, 3,888 k-points): 18 s on 16 vCPUs (AMD EPYC).", "r²SCAN single point with electric field gradients (6 atoms, 1,960 k-points): 31 s on 4 vCPUs (AMD EPYC).", "r²SCAN single point (6 atoms, 864 k-points): 21 s on 4 vCPUs (AMD EPYC).", "Together these used 8.3 vCPU-minutes."]}}